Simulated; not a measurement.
{"formula": "C2H7GdO8S", "space_group": "P-1", "property": "Mössbauer parameters", "of": {"nucleus": "155Gd"}, "method": {"name": "r²SCAN+rVV10", "program": "dft", "known_error": "In our tests its isomer shifts missed 17 measured ones by 0.02 mm/s on average, of a range of 0.7."}, "notes": ["The parameters are for atoms at rest. Velocities are for the γ ray of 86.5 keV. The coupling is eQVzz, for the ground level's tabulated quadrupole moment Q of +1270 mb (Stone, IAEA, INDC(NDS)-0833, 2021).", "The isomer shift is against a source in SmPd₃, from the density at the nucleus by a straight line that is fitted to the measured shifts of 17 sites. Thirteen of those sites are in closely related silicides, and none is in an oxide. In our tests on three metals, Vzz was 0.4 to 1.6 times the measured one.", "Spin–orbit coupling is left out, which can move the gradients at and beside Gd. In our tests it moved some heavy elements' by next to nothing, and Bi's in Bi₂Se₃ by over half.", "The gradients are those of the magnetic state, whose order, uneven filling of the orbitals or slight distortion can give a site a gradient or an asymmetry that the structure's symmetry forbids.", "The remaining notes are on the crystal's structure and ground state.", "The gap in r²SCAN+rVV10 is typically 20 to 30% too narrow, by our tests.", "r²SCAN+rVV10 can choose the wrong magnetic order, or give one to a crystal that really has none."], "caution": "The crystal's structure or ground state is in some doubt; see the notes after the results.", "structure": {"cell": {"a": 6.693, "b": 6.812, "c": 8.557, "alpha": 111.68, "beta": 89.84, "gamma": 107.18}, "sites": [["Gd", "2i", 0.1185, 0.3524, 0.1323], ["H", "2i", 0.0724, 0.9794, 0.7109], ["H", "2i", 0.1155, 0.2038, 0.4268], ["H", "2i", 0.1759, 0.6812, 0.5069], ["H", "2i", 0.4036, 0.6842, 0.4486], ["H", "2i", 0.485, 0.1864, 0.2804], ["H", "2i", 0.4139, 1.0285, 0.8381], ["H", "2i", 0.4531, 0.9486, 0.3354], ["C", "2i", 0.2614, 0.8852, 0.1147], ["C", "2i", 0.4574, 0.0085, 0.2336], ["O", "2i", 0.0032, 0.1811, 0.3411], ["O", "2i", 0.1624, 0.5278, 0.7368], ["O", "2i", 0.1722, 0.6804, 0.0809], ["O", "2i", 0.1811, 0.9801, 0.0401], ["O", "2i", 0.21, 0.2594, 0.8457], ["O", "2i", 0.2524, 0.6254, 0.4119], ["O", "2i", 0.3166, 0.2498, 0.5743], ["O", "2i", 0.4885, 0.4487, 0.1681], ["S", "2i", 0.3005, 0.3986, 0.7473]], "relaxed_in": "r²SCAN+rVV10", "starting_structure": "a measured one from the Crystallography Open Database"}, "values": {"sites": {"Gd": {"isomer_shift_mm_per_s": 0.62, "quadrupole_coupling_mm_per_s": 2.43, "Vzz_1e21_V_per_m2": 5.52, "asymmetry": 0.48, "Vzz_axis": "at 37° to its shortest bond (to O)"}}}, "ground_state": {"method": "r²SCAN+rVV10", "program": "dft", "energy_above_hull_meV_per_atom": 31, "magnetic_order": "ferromagnetic", "kind_of_order_is_decided_in_this_method": false}, "notes_on_the_results": {"notes": ["No hyperfine field is given, since in our tests at Eu and Gd its contact part was 3 to 8 times the whole measured field.", "The remaining notes are on the crystal's structure and ground state.", "The magnetic order is undecided, since the lowest states are too close to rank with confidence."]}, "run_times": {"this_property": ["r²SCAN+rVV10 single point with electric field gradients (38 atoms, 120 k-points, spin-polarised): 1.8 min on 16 vCPUs (AMD EPYC)."]}}